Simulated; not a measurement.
{"formula": "HfZn2Ga", "space_group": "P4/mmm", "property": "Bader charges", "method": {"name": "r²SCAN, with Bader's analysis of the density", "program": "our DFT code", "known_error": "In our tests on over 100 crystals, our DFT code's and VASP's mean charges of an element differed by 0.01 e in the median, and by about 0.3 e at most, in perchlorates, where our DFT code's match a calculation with all the electrons."}, "notes": ["A Bader charge is not an oxidation state: in a salt it's usually smaller, and in an alloy it also counts how the atoms share the space.", "Our own script averages the atoms' charges, and gives any maximum of the density on a bond between two like atoms of a non-metal or metalloid to those atoms.", "Electrons between the atoms, as in an electride, count as an atom's unless the density has a maximum there.", "The values leave out spin–orbit coupling."], "values": {"mean_charges_e": {"Hf": 1.34, "Zn": -0.36, "Ga": -0.62}, "mean_basin_volumes_Å3": {"Hf": 14.6, "Zn": 15.7, "Ga": 17.9}}, "structure": {"cell": {"a": 3.957, "c": 4.084}, "sites": [["Hf", "1a", 0, 0, 0], ["Zn", "2e", 0, 0.5, 0.5], ["Ga", "1c", 0.5, 0.5, 0]], "relaxed_in": "r²SCAN", "starting_structure": "a calculated one from the Materials Project"}, "ground_state": {"method": "r²SCAN", "program": "our DFT code", "energy_above_hull_meV_per_atom": 0, "magnetic_order": "none"}, "run_times": {"this_property": ["Our DFT code, r²SCAN single point with Bader charges (4 atoms, 3,168 k-points): 23 s on 4 vCPUs (AMD EPYC)."]}}